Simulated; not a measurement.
{"formula": "Hf7ZrO16", "space_group": "P1", "property": "point defect", "of": {"defect": "Hf vacancy", "site": ["Hf", "1a", 0.4997, 0.4991, 0.0001]}, "method": {"name": "r²SCAN supercell at one k-point, searched from several starting structures in PBEsol, corrected for its size, and set against HSE06's band edges", "program": "VASP 6.6.1, with our DFT code for the band edges and the permittivity, and pydefect 0.10.1 for the correction", "known_error": "This sort of defect wasn't checked systematically, but donors' levels deeper than 0.1 eV were 0.4 eV from measured ones on average, and anion vacancies' 0.6 eV; formation energies were 0.5 eV off for Schottky and Frenkel pairs, nearly all in halides, and a like calculation of neutral oxygen vacancies was 0.8 eV off."}, "notes": ["The band edges are HSE06's, by our DFT code, 5.9 eV apart. Aligned by the mean electrostatic potential, HSE06's valence-band top lies 0.72 eV below r²SCAN's, and its conduction-band bottom 0.45 eV above r²SCAN's, whose gap is 4.74 eV with the supercell's settings. These values leave out spin–orbit coupling, which narrows the ground state's gap by 0.04 eV. Unless it is said below, a deep level stays put while those edges move, so its depth changes by that edge's shift.", "Only the nearest neighbours are listed, so longer bonds may be left out.", "The remaining notes are on the crystal's structure and ground state.", "The gap in r²SCAN is typically 20 to 30% too narrow, by our tests."], "caution": "Some of these results are doubtful; see the notes after them.", "values": {"stable_charges": null, "transition_levels": null, "formation_energy_with_fermi_level_at_valence_band_top_eV": null, "formation_energy_with_fermi_level_in_mid_gap_eV": null}, "structure": {"cell": {"a": 7.137, "b": 7.146, "c": 7.276, "alpha": 119.25, "beta": 119.16, "gamma": 90.33}, "sites": [["Hf", "1a", 0, 0, 0], ["Hf", "1a", 0.0167, 0.0165, 0.4999], ["Hf", "1a", 0.0326, 0.5323, 0.5653], ["Hf", "1a", 0.0493, 0.5493, 0.065], ["Hf", "1a", 0.4997, 0.4991, 0.0001], ["Hf", "1a", 0.5324, 0.0313, 0.5646], ["Hf", "1a", 0.5497, 0.0486, 0.0646], ["Zr", "1a", 0.5174, 0.5161, 0.5013], ["O", "1a", 0.0004, 0.8604, 0.6645], ["O", "1a", 0.1216, 0.3709, 0.7642], ["O", "1a", 0.1782, 0.928, 0.3012], ["O", "1a", 0.1861, 0.5481, 0.398], ["O", "1a", 0.3207, 0.1787, 0.1639], ["O", "1a", 0.3693, 0.7268, 0.8975], ["O", "1a", 0.389, 0.1384, 0.8005], ["O", "1a", 0.4096, 0.6602, 0.2634], ["O", "1a", 0.5011, 0.359, 0.6654], ["O", "1a", 0.6224, 0.8726, 0.7653], ["O", "1a", 0.6784, 0.4272, 0.2992], ["O", "1a", 0.6877, 0.0481, 0.3991], ["O", "1a", 0.8202, 0.6811, 0.1643], ["O", "1a", 0.8688, 0.2279, 0.8988], ["O", "1a", 0.8918, 0.6402, 0.802], ["O", "1a", 0.9104, 0.1598, 0.2646]], "relaxed_in": "r²SCAN", "starting_structure": "an ordered model of a disordered alloy, made by putting other elements into a structure from the Materials Project or the Crystallography Open Database and relaxing it with the learned potential PET-OMat"}, "ground_state": {"method": "r²SCAN", "program": "our DFT code", "energy_above_hull_meV_per_atom": 20, "magnetic_order": "none"}, "notes_on_the_results": {"notes": ["Charges from +4 to −4 were calculated, in a supercell of 96 atoms whose images lie 10.1 Å apart. There, at one mean-value k-point, away from Γ, VASP relaxed 102 defect structures with PBEsol, and then, with r²SCAN, the best at each charge that the defect held. A relaxation stops, often at its first step in the second functional, once it is predicted to gain under 4 meV more in the first or 8 meV in the second, and that gain is counted. One that runs out of steps may have up to 50 meV left. The size correction (after Kumagai and Oba) uses a static permittivity of 20 to 24 by axis. Of three sites it is on the one that is lowest at a charge of −4, by 0.01 and 0.07 eV in PBEsol. Its other charges were started only there, and on another site its levels may differ. Of the seven sites that Hf has, only three were calculated.", "The defect's levels aren't settled, since at a charge of 0 a run didn't finish or didn't settle.", "The study goes on without counting those runs of the defect, so none of the numbers below is settled. As the Fermi level rises through the gap, the defect's charge goes from +3 to +1, then 0, then −1, then −3, then −4. (+3/+1) isn't settled: at a charge of +2, a further electron may well be held like the one before it, but this method can't show by how much. Whatever that state's energy, the charges +3 and +1 cross 0.77 eV above the valence-band top and 5.14 eV below the conduction-band bottom. The charge of +1 may not be stable at all, since the state at a charge of +2 may lie lower. (+1/0) lies 1.21 eV above the valence-band top and 4.70 eV below the conduction-band bottom. (0/−1) lies 1.40 eV above the valence-band top and 4.51 eV below the conduction-band bottom. (−1/−3) lies 1.65 eV above the valence-band top and 4.26 eV below the conduction-band bottom. It takes more than one electron at once, but there the charge −2 lies 0.08 eV higher, so near that a negative U isn't shown. (−3/−4) lies 1.89 eV above the valence-band top and 4.02 eV below the conduction-band bottom: its hole traps itself on a single O (one with 2 Hf neighbours). That comes from the closed shell's own orbital, counted from the band edge, which avoids the self-interaction that spreads such a carrier. This level moves with that edge, so HSE06's shift is no part of its depth.", "At a charge of −4, its 7 nearest O (at first 2.03 to 2.24 Å away) move about 0.2 Å outwards. At a charge of −1, with one unpaired electron and 87% of the atoms' spin on two O, one O atom nearby moves 1.1 Å, and then has 1 O at 1.37 Å, while one other O atom moves 0.5 Å away from the site. At a charge of 0, one O atom nearby moves 1.7 Å, and then has 2 O at 1.48 Å. At a charge of +1, with one unpaired electron and 81% of the atoms' spin on two O, one O atom nearby moves 2.1 Å, into the empty site, and then has 2 O at 1.32 to 1.42 Å. At a charge of +3, with one unpaired electron and 84% of the atoms' spin on two O, one O atom nearby moves 1.7 Å towards the site, and then has 2 O at 1.43 to 1.48 Å, while one other O atom moves 1.1 Å, and 5 atoms have between them formed 3 O–O bonds of 1.36 to 1.48 Å. At a charge of −3 the defect has the trapped hole. 67% of its orbital is on one O, with 16% on another O nearby. The first O's 2 bonds to Hf, of 1.96 Å, lengthen by between 0.13 and 0.16 Å. The O moves 0.22 Å relative to those neighbours.", "Formation energy, not settled: 1.81 eV with the Fermi level in mid-gap (4.29 eV at the valence-band top and −10.01 eV at the conduction-band bottom), under the conditions of growth that favour the defect most, with a chemical potential, counted from the element at 0 K, of −9.21 eV for Hf, in equilibrium with O₂ gas at 1000 K and 1 bar and solid HfO₂ from the Materials Project. Under the conditions that favour it least, it costs 8.63 eV more. Where the energy is below zero, the defect would form until it had moved the Fermi level. These energies put the crystal 20 meV per atom above its competing phases of other formulas, which is within the functional's error, so it is taken as level with them, which narrows the chemical potentials' range or fixes them.", "At a charge of −3 the defect can capture an electron from the conduction-band bottom, which frees 4.02 eV. Its luminescence isn't settled, since its levels aren't, so these numbers are only for information. The atoms then move, by 3.4 amu^½ Å in mass-weighted distance, and give 1.55 eV to phonons, so the emission peaks at 2.47 eV. Of that relaxation, 0.41 eV is the correction for the cell's size, mostly for the ions' polarisation beyond it. The motion and its forces are only those within the cell. By the forces that set off that motion, the phonons' mean energy is 55 meV, and so the Huang–Rhys factor is 28. That makes the band 0.69 eV wide at half its height in the cold, and 0.77 eV at 300 K. The two states' parabolas cross 0.99 eV up, which is the classical barrier to capture without light. Any error in HSE06's gap passes into these energies.", "At a charge of 0 at least one starting structure didn't settle, or rearranged the whole cell, and is left out. At a charge of −2 or above, the vacancy's holes can bond the anions around it in many ways. So further starting structures brought those anions together, or moved one towards the empty site. The most promising new structures, if any, were also relaxed in r²SCAN, and count where it finds them clearly lower. A still lower one isn't ruled out.", "These further numbers aren't settled. States at a charge of +4 and +2 aren't counted, since this method can't put a further, loosely held hole on the same footing as the trapped first one. If they are counted, then by r²SCAN's own states, at +4, +3, +2, +1, 0, −1, −2, −3 and −4, without the trapped one, (+4/+3) lies 0.10 eV above the valence-band top, and the metastable (+3/+2) lies 1.25 eV above the valence-band top."]}, "run_times": {"this_property": ["Our DFT code, r²SCAN single point (24 atoms, 48 k-points): 9 s on 16 vCPUs (AMD EPYC).", "Our DFT code, HSE06 single point with band energies (24 atoms, 3×3×3 k-mesh, bands at 3 k-points): 2.9 min on 16 vCPUs (AMD EPYC).", "Our DFT code, r²SCAN single point with band energies (24 atoms, 4×4×4 k-mesh, bands at 4 k-points): 17 s on 16 vCPUs (AMD EPYC).", "Our DFT code, r²SCAN DFPT Γ-point phonons, permittivity and Born charges with their ground state (24 atoms, 48 k-points, further k-points of its own for the field's response): 2.4 min on 16 vCPUs (AMD EPYC).", "pydefect, finite-size charge corrections, 104 runs: 2 to 6 s each on 4 vCPUs, summing to 4.5 min.", "Its runs, timed or not, include those on the perfect crystal, and any on an element, but not those behind its hull of competing phases."]}}